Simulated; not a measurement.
{"formula": "CaP2O6", "space_group": "Cc", "property": "large polarons", "method": {"name": "r²SCAN, by Fröhlich's model and Feynman's solution of it, from the band masses, the Born charges and the vibrations at Γ", "program": "dft", "known_error": "In our tests on six simple semiconductors and halides, the electrons' coupling lay within 20% of the value that follows from measurements in five (listed by Devreese, arXiv:cond-mat/0004497) and was half of it in CuCl (whose measured phonon we took from memory), and holes, edges of d or f bands and compounds of Pb, Bi or Po weren't tested."}, "notes": ["Masses are in electron masses, at the polar phonons' energy from each band edge, and α is the Fröhlich coupling. The model leaves out short-range forces, which can trap a carrier whatever its α.", "Here k is in the reciprocal vectors of the cell that is given.", "The remaining notes are on the crystal's structure and ground state.", "The gap in r²SCAN is typically 20 to 30% too narrow, by our tests."], "caution": "Some of these results are doubtful; see the notes after them.", "structure": {"cell": {"a": 9.571, "b": 9.497, "c": 10.398, "beta": 93.37}, "sites": [["Ca", "4a", 0, 0.008, 0], ["Ca", "4a", 0.1739, 0.3197, 0.4835], ["P", "4a", 0.1836, 0.3122, 0.9131], ["P", "4a", 0.3776, 0.0138, 0.5965], ["P", "4a", 0.4126, 0.2676, 0.7495], ["P", "4a", 0.4378, 0.2337, 0.2435], ["O", "4a", 0.0275, 0.1778, 0.3404], ["O", "4a", 0.0656, 0.3578, 0.8064], ["O", "4a", 0.1259, 0.215, 0.0074], ["O", "4a", 0.2446, 0.0808, 0.5447], ["O", "4a", 0.26, 0.4433, 0.9535], ["O", "4a", 0.2839, 0.2179, 0.8285], ["O", "4a", 0.3368, 0.1081, 0.1954], ["O", "4a", 0.3612, 0.3631, 0.6422], ["O", "4a", 0.3682, 0.3155, 0.3442], ["O", "4a", 0.4607, 0.1214, 0.6945], ["O", "4a", 0.4809, 0.0404, 0.0087], ["O", "4a", 0.4937, 0.311, 0.1324]], "relaxed_in": "r²SCAN", "starting_structure": "a measured one from the Crystallography Open Database"}, "values": {"electron_frohlich_coupling": 2.64, "electron_polaron_binding_meV": 181, "electron_polaron_mass_m_e": 0.94, "hole_frohlich_coupling": null, "hole_polaron_binding_meV": null, "hole_polaron_mass_m_e": null, "mean_longitudinal_polar_phonon_meV": 66}, "ground_state": {"method": "r²SCAN", "program": "dft", "energy_above_hull_meV_per_atom": 0, "magnetic_order": "none"}, "notes_on_the_results": {"notes": ["ε∞ is 2.50 and ε₀ is 6.03, and 1/ε∞ − 1/ε₀, as a mean over directions, is 0.234. The longitudinal polar modes that screen most lie between 26 and 162 meV. One mean stands for them only roughly.", "Electrons, at Γ: the conductivity mass is 0.55, and α uses ⟨√m⟩² = 0.55. Summed over the polar modes, α is 2.64, and with a mean phonon of 66 meV the length √(ħ/2mω) is 10.2 Å. The polaron is bound by 181 meV, and its mass is 0.94.", "Holes, at the zone-boundary point k = (1, 0, 0): the conductivity mass is 8.8, and α uses ⟨√m⟩² = 11. Summed over the polar modes, α is 11.67, and with a mean phonon of 66 meV the length √(ħ/2mω) is 2.3 Å. The polaron is bound by 1150 meV, and its mass is 4200. With the band's anisotropy, the coupling is taken to add to the polaron's mass as α = 13.40 would in a round band. By direction and band, the masses run from about 4.6 to 19 or more, so one mass stands for them only roughly. The polaron's binding and mass are unsure, since so strongly coupled a carrier may well trap itself and hop, which a large polaron's model doesn't describe. None of these numbers for the holes counts as a value, since in r²SCAN another valley at the zone-boundary point k = (0.5, 0.5, −0.5), or a flat stretch of the band, lies within 0.05 eV of their edge, and the model leaves that out."]}, "run_times": {"this_property": ["r²SCAN DFPT Γ-point phonons, permittivity and Born charges with their ground state (36 atoms, 24 k-points, further k-points of its own for the field's response): 7 s on one H100 GPU.", "r²SCAN single point with band energies, 5 runs (36 atoms, 24 k-points): from 19 s (bands at 7 k-points) to 86 s (bands at 105 k-points) on 16 vCPUs (Intel Xeon), summing to 3.6 min.", "Together these used 58 vCPU-minutes and 7 s of an H100."]}}